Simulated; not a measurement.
{"material": "MoIr on Ge(110)", "family": "metallic compounds on silicon and germanium", "design": {"semiconductor": "Ge", "face": "(110)", "contact": "MoIr"}, "name": "MoIr on Ge(110)", "semiconductor": "Ge", "semiconductor_face": "(110)", "contact": "MoIr", "contact_structure": "relaxed from COD 1523679", "contact_space_group": "Pmma", "spin": "none, so any magnetic order is left out", "terminating_element": null, "segregated_element": null, "method": "Periodic cells of alternating semiconductor and contact, each with two interfaces and its own orientation of the contact, which takes the strain. The learned potential PET-MAD chose each cell's endings and arrangement. Our DFT code then relaxed all but the semiconductor's middle in r²SCAN (PAW, 480 eV). A barrier joins r²SCAN's Fermi level to the bulk's HSE06 band edges through the electrostatic potential in that middle, with spin–orbit coupling in the valence edge. It and the interface energy are means of the cell's two interfaces. The interface energy is against the bulk semiconductor and the strained contact, whose strain energy is the learned potential's, at the chemical potentials given, which are in the middle of any range that is left free, and against the pure element for any added atoms. That with no reservoir has each cell at the potentials that favour it least, of those that the two crystals allow. A relaxation has settled once its forces are under 0.12 eV/Å and the next step promises under 0.03 eV, or once they are under 0.35 eV/Å and two steps have gained under 0.03 eV.", "check_against_measurements": {"summary": "This method failed its comparison with measurements on such contacts. Against published barriers of 12 compound contacts on Si and Ge, half of them sputtered nitrides and most with one reading, it was 0.30 eV off (root mean square). The difference between two contacts was 0.36 eV off, which is worse than the 0.26 eV of predicting none, and had the right sign in only 7 of 18 pairs that differ by 0.2 eV or more. Three of the nitrides, including the worst miss, had an amorphous layer at the interface, which the calculation lacks, but it fails without them too. SiGe and interface energies are unchecked. So these values are this method's, and aren't known to be a real contact's.", "properties": {}}, "known_limit": "In the comparison with measurements, six of the seven contacts on Ge whose electron barriers were calculated under 0.35 eV measure 0.49 to 0.60 eV. So a low calculated electron barrier on Ge, or a high one for holes, is probably not a real contact's.", "notes": ["with one cell, the barrier is that of the arrangement found, and another search could give a different one", "every interface is clean and at 0 K; the search lets the outer 3 to 4 Å of each crystal mix, which for a reactive metal can take up most or all of the contact, as that may be only 11 Å thick", "the search is short and can miss the lowest arrangement, and the barriers have no image lowering or band bending", "the k-mesh is shifted to leave out the zone's centre, so states at a band's very edge aren't sampled; a negative barrier means that the Fermi level lies in the band, and its size is rough", "VASP supplied the band edges' small steps from the k-mesh to the true extrema, and the spin–orbit shift"], "electron_barrier_eV": 0.47, "hole_barrier_eV": 0.18, "hse06_band_gap_eV": 0.65, "interface_energy_J_per_m2": 0.76, "interface_energy_with_no_reservoir_J_per_m2": 1.06, "values_are": "means over the cells", "cells_without_a_result": 0, "barrier_standard_error_eV": 0.14, "barrier_standard_error_is": "from the 0.14 eV by which such a contact's cells usually scatter", "chemical_potentials_against_the_elements_eV": {"Ge": 0.0, "Mo": -0.34, "Ir": -0.34}, "cells": [{"contact_face": "(101)", "contact_strains_percent": [4.1, -3.0], "area_angstrom2": 91.1, "formula": "Ge104Ir50Mo40", "electron_barrier_eV": 0.47, "hole_barrier_eV": 0.18, "interface_energy_J_per_m2": 0.76, "k_mesh": [4, 2, 1], "largest_force_eV_per_angstrom": 0.083, "relaxation_settled": true, "thickest_mixed_layer_angstrom": 0.0, "contact_atoms": 90, "contact_atoms_over_3.6_angstrom_from_the_semiconductors": 52, "structure_from_the_learned_potential": {"lattice_angstrom": [[4.013, 5.676, 0.0], [-12.04, 5.676, 0.0], [-2.983, 0.797, 40.591]], "species": ["Ir", "Ir", "Ir", "Ir", "Ir", "Mo", "Mo", "Mo", "Mo", "Mo", "Mo", "Mo", "Mo", "Mo", "Mo", "Ir", "Ir", "Ir", "Ir", "Ir", "Ir", "Ir", "Ir", "Ir", "Ir", "Ge", "Ge", "Ge", "Ge", "Ge", "Ge", "Ge", "Ge", "Ge", "Ge", "Ge", "Ge", "Ge", "Ge", "Ge", "Ge", "Ge", "Ge", "Ge", "Ge", "Ge", "Ge", "Ge", "Ge", "Ge", "Ge", "Ge", "Ge", "Ge", "Ge", "Ge", "Ge", "Ge", "Ge", "Ge", "Ge", "Ge", "Ge", "Ge", "Ge", "Ge", "Ge", "Ge", "Ge", "Ge", "Ge", "Ge", "Ge", "Ge", "Ge", "Ge", "Ge", "Ge", "Ge", "Ge", "Ge", "Ge", "Ge", "Ge", "Ge", "Ge", "Ge", "Ge", "Ge", "Ge", "Ge", "Ge", "Ge", "Ge", "Ge", "Ge", "Ge", "Ge", "Ge", "Ge", "Ge", "Ge", "Ge", "Ge", "Ge", "Ge", "Ge", "Ge", "Ge", "Ge", "Ge", "Ge", "Ge", "Ge", "Ge", "Ge", "Ge", "Ge", "Ge", "Ge", "Ge", "Ge", "Ge", "Ge", "Ge", "Ge", "Ge", "Ge", "Ge", "Ir", "Ir", "Ir", "Ir", "Ir", "Ir", "Ir", "Ir", "Ir", "Ir", "Mo", "Mo", "Mo", "Mo", "Mo", "Mo", "Mo", "Mo", "Mo", "Mo", "Ir", "Ir", "Ir", "Ir", "Ir", "Ir", "Ir", "Ir", "Ir", "Ir", "Mo", "Mo", "Mo", "Mo", "Mo", "Mo", "Mo", "Mo", "Mo", "Mo", "Ir", "Ir", "Ir", "Ir", "Ir", "Ir", "Ir", "Ir", "Ir", "Ir", "Mo", "Mo", "Mo", "Mo", "Mo", "Mo", "Mo", "Mo", "Mo", "Mo", "Ir", "Ir", "Ir", "Ir", "Ir"], "cartesian_positions_angstrom": [[-8.45, 8.267, -16.801], [-6.865, 5.989, -16.8], [1.982, 4.904, -16.749], [0.359, 7.162, -16.717], [-5.259, 3.738, -16.708], [1.099, 2.682, -15.664], [-0.506, 4.919, -15.652], [-9.38, 6.038, -15.653], [-2.18, 7.203, -15.605], [-7.802, 3.76, -15.616], [-7.735, 10.355, -15.281], [-6.086, 8.078, -15.26], [-4.528, 5.837, -15.16], [-1.24, 1.281, -15.118], [-2.874, 3.558, -15.06], [-7.201, 5.914, -14.091], [-8.617, 8.168, -14.013], [0.135, 7.047, -13.93], [-5.59, 3.686, -13.906], [1.852, 4.777, -13.884], [-11.0, 6.633, -13.666], [-2.109, 5.532, -13.546], [-0.442, 3.267, -13.543], [-5.593, 10.0, -13.532], [-3.889, 7.744, -13.425], [-6.341, 7.743, -12.555], [-4.214, 5.154, -12.502], [-8.001, 10.352, -12.503], [-2.15, 2.086, -12.446], [-7.529, 4.346, -12.25], [-1.684, 7.638, -12.228], [1.736, 2.754, -12.214], [0.014, 5.205, -12.194], [-8.014, 11.292, -10.13], [-10.012, 7.078, -10.113], [-7.963, 5.606, -10.092], [-6.086, 7.172, -10.088], [-4.069, 5.753, -10.071], [-1.969, 1.417, -10.038], [-1.975, 7.078, -9.882], [0.05, 5.72, -9.824], [-4.021, 4.288, -8.072], [-9.989, 8.453, -8.053], [-2.001, 2.857, -8.044], [-8.039, 9.948, -8.052], [-6.051, 8.533, -8.037], [-8.06, 4.275, -8.035], [-6.037, 2.9, -7.981], [0.05, 4.179, -7.973], [-6.02, 7.095, -6.02], [-2.007, 7.095, -6.02], [-10.033, 7.095, -6.02], [-2.007, 1.419, -6.02], [-8.027, 5.676, -6.02], [-4.013, 5.676, -6.02], [0.0, 0.0, -6.02], [0.0, 5.676, -6.02], [-8.027, 4.257, -4.013], [-4.013, 4.257, -4.013], [-8.027, 9.932, -4.013], [0.0, 4.257, -4.013], [-6.02, 8.514, -4.013], [-6.02, 2.838, -4.013], [2.007, 2.838, -4.013], [-2.007, 2.838, -4.013], [-6.02, 7.095, -2.007], [-2.007, 7.095, -2.007], [-10.033, 7.095, -2.007], [-2.007, 1.419, -2.007], [-8.027, 5.676, -2.007], [-4.013, 5.676, -2.007], [0.0, 0.0, -2.007], [0.0, 5.676, -2.007], [-8.027, 4.257, 0.0], [-4.013, 4.257, 0.0], [-8.027, 9.932, 0.0], [0.0, 4.257, 0.0], [-6.02, 8.514, 0.0], [-6.02, 2.838, 0.0], [2.007, 2.838, 0.0], [-2.007, 2.838, 0.0], [-6.02, 7.095, 2.007], [-2.007, 7.095, 2.007], [-10.033, 7.095, 2.007], [-2.007, 1.419, 2.007], [-8.027, 5.676, 2.007], [-4.013, 5.676, 2.007], [0.0, 0.0, 2.007], [0.0, 5.676, 2.007], [-8.027, 4.257, 4.013], [-4.013, 4.257, 4.013], [-8.027, 9.932, 4.013], [0.0, 4.257, 4.013], [-6.02, 8.514, 4.013], [-6.02, 2.838, 4.013], [2.007, 2.838, 4.013], [-2.007, 2.838, 4.013], [-6.02, 7.095, 6.02], [-2.007, 7.095, 6.02], [-10.033, 7.095, 6.02], [-2.007, 1.419, 6.02], [-8.027, 5.676, 6.02], [-4.013, 5.676, 6.02], [0.0, 0.0, 6.02], [0.0, 5.676, 6.02], [-6.072, 8.592, 7.971], [-3.998, 4.196, 7.982], [-1.974, 2.823, 8.033], [0.032, 4.237, 8.039], [-8.035, 4.238, 8.044], [-8.073, 9.992, 8.052], [-10.022, 8.497, 8.052], [-2.0, 8.484, 8.069], [-6.071, 7.053, 9.825], [-4.045, 5.698, 9.88], [-8.062, 5.676, 10.038], [-1.945, 7.018, 10.067], [0.074, 5.606, 10.085], [-2.062, 1.491, 10.09], [3.997, 5.69, 10.11], [-10.042, 7.151, 10.13], [-6.035, 7.566, 12.193], [-7.76, 10.018, 12.211], [-4.33, 5.131, 12.225], [-2.496, 2.745, 12.251], [-7.873, 4.996, 12.445], [-10.054, 8.081, 12.5], [-1.798, 7.606, 12.5], [0.324, 5.026, 12.547], [-2.125, 5.029, 13.418], [-0.413, 2.779, 13.529], [-5.57, 9.507, 13.542], [-3.906, 7.243, 13.542], [-11.072, 6.14, 13.666], [-7.867, 8.003, 13.882], [-4.444, 3.409, 13.901], [-6.153, 5.727, 13.926], [2.597, 4.607, 14.014], [1.184, 6.86, 14.09], [-7.156, 3.541, 15.055], [-8.788, 5.821, 15.112], [-1.489, 6.939, 15.157], [0.066, 4.702, 15.256], [-10.319, 8.094, 15.279], [-2.23, 3.339, 15.611], [-3.841, 5.568, 15.601], [-0.652, 1.06, 15.65], [-5.516, 7.855, 15.65], [-7.118, 10.091, 15.666], [-4.776, 3.361, 16.703], [-6.38, 5.612, 16.712], [-8.003, 7.87, 16.744], [0.844, 6.786, 16.798], [2.429, 4.508, 16.799], [-3.105, 7.671, 17.241], [-8.715, 4.24, 17.246], [-10.327, 6.487, 17.305], [0.103, 3.115, 17.331], [-1.5, 5.408, 17.312], [-5.667, 7.674, 18.378], [-7.274, 9.935, 18.39], [-0.847, 0.878, 18.402], [-2.462, 3.168, 18.381], [-4.07, 5.425, 18.368], [-6.394, 4.034, 18.913], [-7.995, 6.286, 18.92], [-9.608, 8.562, 18.932], [0.824, 5.181, 18.949], [-0.79, 7.462, 18.932], [-3.331, 7.472, 20.036], [-4.932, 9.725, 20.037], [-10.549, 6.316, 20.053], [-0.115, 2.934, 20.06], [-1.722, 5.215, 20.052], [-5.674, 6.099, 20.552], [-7.283, 8.356, 20.536], [3.15, 4.962, 20.527], [-2.469, 1.579, 20.535], [-4.073, 3.846, 20.55], [-8.212, 6.108, 21.657], [-9.827, 8.391, 21.64], [0.606, 5.009, 21.657], [-1.007, 7.284, 21.67], [-6.621, 3.86, 21.675], [-4.931, 8.145, 22.219], [-6.539, 10.401, 22.206], [-0.128, 1.341, 22.187], [-1.729, 3.635, 22.2], [-3.334, 5.895, 22.21], [-5.9, 5.9, 23.348], [-7.504, 8.165, 23.277], [2.933, 4.782, 23.256], [-2.691, 1.41, 23.285], [-4.303, 3.656, 23.343]]}, "structure_relaxed_in_r2scan": {"lattice_angstrom": [[4.013, 5.676, 0.0], [-12.04, 5.676, 0.0], [-3.01, 0.754, 40.523]], "species": ["Ir", "Ir", "Ir", "Ir", "Ir", "Mo", "Mo", "Mo", "Mo", "Mo", "Mo", "Mo", "Mo", "Mo", "Mo", "Ir", "Ir", "Ir", "Ir", "Ir", "Ir", "Ir", "Ir", "Ir", "Ir", "Ge", "Ge", "Ge", "Ge", "Ge", "Ge", "Ge", "Ge", "Ge", "Ge", "Ge", "Ge", "Ge", "Ge", "Ge", "Ge", "Ge", "Ge", "Ge", "Ge", "Ge", "Ge", "Ge", "Ge", "Ge", "Ge", "Ge", "Ge", "Ge", "Ge", "Ge", "Ge", "Ge", "Ge", "Ge", "Ge", "Ge", "Ge", "Ge", "Ge", "Ge", "Ge", "Ge", "Ge", "Ge", "Ge", "Ge", "Ge", "Ge", "Ge", "Ge", "Ge", "Ge", "Ge", "Ge", "Ge", "Ge", "Ge", "Ge", "Ge", "Ge", "Ge", "Ge", "Ge", "Ge", "Ge", "Ge", "Ge", "Ge", "Ge", "Ge", "Ge", "Ge", "Ge", "Ge", "Ge", "Ge", "Ge", "Ge", "Ge", "Ge", "Ge", "Ge", "Ge", "Ge", "Ge", "Ge", "Ge", "Ge", "Ge", "Ge", "Ge", "Ge", "Ge", "Ge", "Ge", "Ge", "Ge", "Ge", "Ge", "Ge", "Ge", "Ge", "Ge", "Ir", "Ir", "Ir", "Ir", "Ir", "Ir", "Ir", "Ir", "Ir", "Ir", "Mo", "Mo", "Mo", "Mo", "Mo", "Mo", "Mo", "Mo", "Mo", "Mo", "Ir", "Ir", "Ir", "Ir", "Ir", "Ir", "Ir", "Ir", "Ir", "Ir", "Mo", "Mo", "Mo", "Mo", "Mo", "Mo", "Mo", "Mo", "Mo", "Mo", "Ir", "Ir", "Ir", "Ir", "Ir", "Ir", "Ir", "Ir", "Ir", "Ir", "Mo", "Mo", "Mo", "Mo", "Mo", "Mo", "Mo", "Mo", "Mo", "Mo", "Ir", "Ir", "Ir", "Ir", "Ir"], "cartesian_positions_angstrom": [[-8.451, 8.298, -16.781], [-6.858, 6.022, -16.799], [1.99, 4.921, -16.746], [0.368, 7.178, -16.731], [-5.263, 3.756, -16.721], [1.119, 2.704, -15.652], [-0.469, 4.943, -15.647], [-9.324, 6.07, -15.605], [-2.158, 7.223, -15.596], [-7.754, 3.789, -15.604], [-7.74, 10.367, -15.255], [-6.066, 8.092, -15.207], [-4.515, 5.839, -15.112], [-1.263, 1.29, -15.076], [-2.892, 3.562, -15.043], [-7.163, 5.937, -14.071], [-8.597, 8.203, -13.972], [0.125, 7.042, -13.92], [-5.574, 3.676, -13.899], [1.834, 4.777, -13.876], [-10.995, 6.643, -13.681], [-2.133, 5.54, -13.573], [-0.466, 3.258, -13.534], [-5.599, 10.003, -13.511], [-3.886, 7.772, -13.472], [-6.32, 7.733, -12.501], [-4.18, 5.076, -12.443], [-8.004, 10.372, -12.503], [-2.169, 2.086, -12.407], [-7.53, 4.357, -12.224], [-1.711, 7.631, -12.195], [1.722, 2.757, -12.182], [-0.018, 5.183, -12.162], [-8.024, 11.292, -10.129], [-10.02, 7.084, -10.091], [-7.964, 5.6, -10.059], [-6.082, 7.158, -10.062], [-4.072, 5.735, -10.041], [-1.982, 1.414, -10.002], [-1.98, 7.056, -9.861], [0.047, 5.713, -9.803], [-4.023, 4.276, -8.048], [-9.993, 8.455, -8.033], [-2.003, 2.859, -8.026], [-8.036, 9.943, -8.045], [-6.049, 8.532, -8.029], [-8.06, 4.268, -8.013], [-6.04, 2.894, -7.972], [0.046, 4.174, -7.958], [-6.02, 7.095, -6.02], [-2.007, 7.095, -6.02], [-10.033, 7.095, -6.02], [-2.007, 1.419, -6.02], [-8.027, 5.676, -6.02], [-4.013, 5.676, -6.02], [0.0, 0.0, -6.02], [0.0, 5.676, -6.02], [-8.027, 4.257, -4.013], [-4.013, 4.257, -4.013], [-8.027, 9.932, -4.013], [0.0, 4.257, -4.013], [-6.02, 8.514, -4.013], [-6.02, 2.838, -4.013], [2.007, 2.838, -4.013], [-2.007, 2.838, -4.013], [-6.02, 7.095, -2.007], [-2.007, 7.095, -2.007], [-10.033, 7.095, -2.007], [-2.007, 1.419, -2.007], [-8.027, 5.676, -2.007], [-4.013, 5.676, -2.007], [0.0, 0.0, -2.007], [0.0, 5.676, -2.007], [-8.027, 4.257, 0.0], [-4.013, 4.257, 0.0], [-8.027, 9.932, 0.0], [0.0, 4.257, 0.0], [-6.02, 8.514, 0.0], [-6.02, 2.838, 0.0], [2.007, 2.838, 0.0], [-2.007, 2.838, 0.0], [-6.02, 7.095, 2.007], [-2.007, 7.095, 2.007], [-10.033, 7.095, 2.007], [-2.007, 1.419, 2.007], [-8.027, 5.676, 2.007], [-4.013, 5.676, 2.007], [0.0, 0.0, 2.007], [0.0, 5.676, 2.007], [-8.027, 4.257, 4.013], [-4.013, 4.257, 4.013], [-8.027, 9.932, 4.013], [0.0, 4.257, 4.013], [-6.02, 8.514, 4.013], [-6.02, 2.838, 4.013], [2.007, 2.838, 4.013], [-2.007, 2.838, 4.013], [-6.02, 7.095, 6.02], [-2.007, 7.095, 6.02], [-10.033, 7.095, 6.02], [-2.007, 1.419, 6.02], [-8.027, 5.676, 6.02], [-4.013, 5.676, 6.02], [0.0, 0.0, 6.02], [0.0, 5.676, 6.02], [-6.061, 8.597, 7.96], [-3.989, 4.205, 7.976], [-1.969, 2.829, 8.014], [0.034, 4.241, 8.032], [-8.026, 4.238, 8.029], [-8.063, 9.993, 8.036], [-10.02, 8.504, 8.048], [-1.992, 8.496, 8.05], [-6.06, 7.063, 9.81], [-4.032, 5.719, 9.867], [-8.042, 5.682, 10.007], [-1.94, 7.041, 10.047], [0.071, 5.617, 10.067], [-2.061, 1.501, 10.064], [4.007, 5.69, 10.094], [-10.027, 7.157, 10.135], [-5.994, 7.598, 12.17], [-7.733, 10.025, 12.191], [-4.298, 5.15, 12.204], [-2.491, 2.747, 12.232], [-7.85, 5.011, 12.413], [-10.043, 8.078, 12.511], [-1.827, 7.702, 12.45], [0.311, 5.048, 12.509], [-2.123, 5.01, 13.48], [-0.409, 2.78, 13.521], [-5.544, 9.524, 13.543], [-3.876, 7.243, 13.581], [-11.07, 6.138, 13.691], [-7.842, 8.007, 13.888], [-4.449, 3.429, 13.908], [-6.135, 5.74, 13.928], [2.586, 4.579, 13.981], [1.153, 6.845, 14.081], [-7.131, 3.545, 15.052], [-8.759, 5.817, 15.084], [-1.494, 6.944, 15.121], [0.056, 4.692, 15.217], [-10.308, 8.09, 15.264], [-2.268, 3.319, 15.613], [-3.851, 5.56, 15.604], [-0.7, 1.038, 15.615], [-5.541, 7.84, 15.657], [-7.129, 10.079, 15.663], [-4.76, 3.352, 16.73], [-6.377, 5.606, 16.74], [-8.0, 7.862, 16.756], [0.848, 6.761, 16.809], [2.441, 4.485, 16.79], [-3.11, 7.664, 17.199], [-8.73, 4.238, 17.205], [-10.341, 6.482, 17.267], [0.086, 3.1, 17.277], [-1.516, 5.389, 17.253], [-5.661, 7.665, 18.362], [-7.286, 9.928, 18.371], [-0.848, 0.858, 18.37], [-2.477, 3.153, 18.366], [-4.084, 5.411, 18.36], [-6.406, 4.016, 18.907], [-8.009, 6.279, 18.907], [-9.624, 8.558, 18.921], [0.813, 5.159, 18.925], [-0.804, 7.448, 18.907], [-3.33, 7.458, 20.014], [-4.929, 9.717, 20.018], [-10.546, 6.312, 20.036], [-0.12, 2.916, 20.035], [-1.724, 5.198, 20.027], [-5.689, 6.081, 20.518], [-7.296, 8.34, 20.506], [3.14, 4.946, 20.498], [-2.487, 1.551, 20.497], [-4.091, 3.821, 20.514], [-8.216, 6.09, 21.625], [-9.833, 8.379, 21.607], [0.604, 4.981, 21.611], [-1.01, 7.259, 21.626], [-6.627, 3.847, 21.625], [-4.937, 8.128, 22.174], [-6.544, 10.385, 22.167], [-0.146, 1.329, 22.163], [-1.734, 3.61, 22.162], [-3.359, 5.873, 22.17], [-5.91, 5.874, 23.333], [-7.504, 8.149, 23.28], [2.934, 4.762, 23.255], [-2.692, 1.38, 23.265], [-4.302, 3.624, 23.327]]}}], "notes_on_the_results": {"notes": ["the search could add or remove atoms at the chemical potentials given, as if from a reservoir, and the interface energy includes what that gained; had the two crystals been their only source, with pure elements left over, the same cells would give 1.06 J/m², or less if those elements reacted in turn"]}, "run_times": ["structure search with the learned potential PET-MAD, 8 runs (186 to 253 atoms): 567 to 1,678 s each on 16 vCPUs (AMD EPYC, Intel Xeon).", "r²SCAN relaxation in our DFT code (194 atoms): 211 s on 60 vCPUs (AMD EPYC).", "r²SCAN single point in our DFT code (194 atoms): 838 s on 60 vCPUs (Intel Xeon)."]}